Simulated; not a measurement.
{"formula": "Sr(NO3)2", "space_group": "Pa-3", "property": "the elastic constants, and the bulk, shear and Young's moduli", "method": {"name": "small strains, starting from the crystal as relaxed in revTPSS", "program": "VASP 6.6.1", "run_in": "revTPSS", "as_run": ["VASP strained the relaxed crystal, in revTPSS."], "in_general": "The cell is strained slightly along each independent direction, its atoms are relaxed, and the elastic constants are read from the stresses, in the ground state's own method and magnetic order. The moduli are Hill's means for a dense polycrystal at 0 K. They say how a perfect crystal gives at first, and nothing of when it yields or breaks. Our DFT code, VASP or ABINIT gives the forces and stresses, and our own scripts fit the constants to them. Outside our DFT code they also relax the atoms, and they correct VASP's stress for its cutoff."}, "notes": ["VASP strained the relaxed crystal, in revTPSS."], "structure": {"cell": {"a": 7.847}, "sites": [["Sr", "4a", 0, 0, 0], ["N", "8c", 0.3411, 0.3411, 0.3411], ["O", "24d", 0.0279, 0.7302, 0.7811]], "relaxed_in": "revTPSS", "starting_structure": "a measured one from the Crystallography Open Database"}, "values": {"bulk_modulus_in_GPa": 30, "shear_modulus_in_GPa": 12, "Young's_modulus_in_GPa": 33}, "notes_on_the_results": {"notes": ["Elastic constants in GPa (atoms relaxed under strains of about 1%): C₁₁ = 40.7, C₁₂ = 25.1, C₄₄ = 16.9.", "A polycrystal, by Hill's mean: bulk modulus 30.3 GPa, shear modulus 12.4 GPa, Young's modulus 32.7 GPa, Poisson's ratio 0.32."]}, "run_times": {"this_calculation": ["The learned potential PET-OMat, finite-difference Hessian to precondition DFT's relaxation, 3 runs (36 atoms): 11 to 15 s each on 4 vCPUs (Intel Xeon), summing to 40 s.", "VASP, revTPSS relaxation in a fixed cell for the elastic constants, 3 runs (36 atoms, 54 k-points): from 5.8 min (2 steps) to 30 min (6 steps) on 16 vCPUs, summing to 49 min.", "Together these used 13 vCPU-hours."]}}